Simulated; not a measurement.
{"formula": "Se3S2", "space_group": "Cc", "property": "relaxed structure and formation energy", "method": {"name": "r²SCAN+rVV10", "program": "dft", "known_error": "On crystals of molecules or chains in our tests, it missed measured formation enthalpies by 0.07 eV per atom and volumes by 3% on average. Its competing phases and elements may have used one too. Put on one zero, their energies agreed within 0.13 meV per atom in nine of ten, but about one magnetic run in fifty ended in another state."}, "notes": ["The hull is built from a list of measured and predicted phases of these elements, in the same method. Most of those were relaxed by a learned potential and then loosely by DFT, which in a few left the potential's cell as it was.", "A label such as Se1 counts that element's sites, in the structure's order.", "The formation energy is relative to trigonal Se and orthorhombic S₈.", "Our list of phases has no other structure of this formula, so none was compared.", "The gap in r²SCAN+rVV10 is typically 20 to 30% too narrow, by our tests."], "caution": "Some of these results are doubtful; see the notes after them.", "structure": {"cell": {"a": 8.909, "b": 13.42, "c": 5.981, "beta": 114.75}, "sites": [["Se", "4a", 0, 0.0622, 0], ["Se", "4a", 0.1406, 0.3355, 0.477], ["Se", "4a", 0.368, 0.1548, 0.9423], ["S", "4a", 0.2218, 0.179, 0.5437], ["S", "4a", 0.3651, 0.4371, 0.1092]], "relaxed_in": "r²SCAN+rVV10", "before_relaxation": {"source": "a calculated one from the Open Quantum Materials Database", "space_group": "Cc", "cell": {"a": 9.472, "b": 14.428, "c": 6.264, "beta": 118.17}, "sites": [["Se", "4a", 0, 0.0619, 0], ["Se", "4a", 0.0906, 0.34, 0.4705], ["Se", "4a", 0.3269, 0.1655, 0.9177], ["S", "4a", 0.1815, 0.1959, 0.5229], ["S", "4a", 0.3687, 0.4487, 0.1146]]}}, "values": {"formation_energy_eV_per_atom": 0.121, "energy_above_hull_meV_per_atom": 121, "cohesive_energy_eV_per_atom": 2.73, "band_gap_eV": 1.76, "gap_is_direct": false, "least_direct_gap_eV": 1.91, "density_g_per_cm3": 3.08, "volume_Å3_per_atom": 32.47, "magnetic_order": "none", "dimensions_of_bonding": 1, "is_polar": true, "nearest_neighbours_Å": {"Se–S": 2.13}, "neighbours": {"Se1": "2 S at 2.13 and 2.31 Å (101° apart)", "Se2": "1 S at 2.20 Å and 1 Se at 2.35 Å (S–Se–Se 109°)", "Se3": "1 S at 2.21 Å and 1 Se at 2.35 Å (S–Se–Se 102°)", "S1": "2 Se at 2.20 and 2.21 Å (110° apart)", "S2": "2 Se at 2.13 and 2.31 Å (101° apart)"}, "lowest_mixture_of_other_formulas": [{"formula": "Se", "share_of_atoms": 0.6}, {"formula": "S", "share_of_atoms": 0.4}], "energy_above_that_mixture_meV_per_atom": 121}, "notes_on_the_results": {"notes": ["DFT reaches this structure both by itself and after a learned potential has taken the relaxation's first steps. No distortion of lower symmetry was looked for, except any that an order of spins or orbitals brings, so the crystal may be unstable against one.", "The crystal's relaxation moved far from the starting structure.", "The strongest bonds, judged by their lengths, form chains, and the shortest contact between those is Se–S at 3.40 Å.", "No moments survive from a start with parallel spins.", "The band gap is indirect, from Γ to a point near k = (0.45, 0, −0.45). The least direct gap lies at a point near k = (0.23, 0, −0.1). Here k is in the reciprocal axes of the conventional cell."]}, "run_times": {"relaxation_and_ground_state": ["The learned potential PET-MAD, first guess at the structure, which DFT may not use (10 atoms): 13 s on 4 vCPUs (Intel Xeon).", "r²SCAN+rVV10 single point, 2 runs (10 atoms, 24 k-points, spin-polarised): 16 to 18 s each on 4 vCPUs (AMD EPYC).", "r²SCAN+rVV10 relaxation, 4 runs (10 atoms): from 6 s (36 k-points, 2 steps) to 20 s (24 k-points, 15 steps) on 16 vCPUs (AMD EPYC), summing to 44 s.", "r²SCAN+rVV10 relaxation (10 atoms, 24 k-points, 7 steps): 40 s on 4 vCPUs (Intel Xeon).", "r²SCAN+rVV10 single point with band energies, 2 runs (10 atoms, 36 k-points): 8 s (bands at 38 k-points) and 11 s (bands at 91 k-points) on 16 vCPUs (AMD EPYC).", "r²SCAN+rVV10 single point with band energies, 2 runs (10 atoms, 36 k-points): 17 s (bands at 17 k-points) and 18 s (bands at 34 k-points) on 4 vCPUs (AMD EPYC).", "Together these used 25 vCPU-minutes."]}}